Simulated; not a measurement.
{"formula": "Ba3SrFe2O9", "space_group": "P-3m1", "property": "lattice thermal conductivity", "of": {"temperature_K": 300}, "method": {"name": "harmonic phonons by finite displacements in r²SCAN+U", "program": "Our DFT code for the forces and phonopy 4.13 for the interpolation, with our own scripts for the force constants and sums", "known_error": "In our tests of r²SCAN, 11 of 136 crystals with a measured structure had an imaginary mode, and in 7 crystals whose lowest mode was at 20i to 73i cm⁻¹, VASP's lay within 9 cm⁻¹ of it."}, "notes": ["The remaining notes are on the crystal's structure and ground state.", "In our tests on oxides, the gap in r²SCAN with a U missed measured ones by 0.5 eV on average, and was about as often too wide as too narrow.", "r²SCAN+U can choose the wrong magnetic order, or give one to a crystal that really has none."], "caution": "Some of these results are doubtful; see the notes after them.", "structure": {"cell": {"a": 5.74, "c": 7.339}, "sites": [["Ba", "1a", 0, 0, 0], ["Ba", "2d", "1/3", "2/3", 0.301], ["Sr", "1b", 0, 0, 0.5], ["Fe", "2d", "1/3", "2/3", 0.8399], ["O", "3e", 0.5, 0, 0], ["O", "6i", 0.1839, 0.8161, 0.7034]], "relaxed_in": "r²SCAN+U (U = 2.5 eV on Fe)", "starting_structure": "a calculated one from the Alexandria database"}, "values": {"conductivity_W_per_m_K": null}, "ground_state": {"method": "r²SCAN+U", "program": "our DFT code", "energy_above_hull_meV_per_atom": 86, "magnetic_order": "antiferromagnetic"}, "notes_on_the_results": {"notes": ["No conductivity was calculated, since the Boltzmann equation needs every phonon to be real.", "There are imaginary modes at 4 of the 4 wavevectors that were calculated. The lowest calculated mode is 163i cm⁻¹ at Γ. It has 79% of its kinetic energy on O and 19% on Fe, and moves the atoms mostly perpendicular to c. O moves furthest. So the crystal would distort at 0 K, unless zero-point motion prevents it. Heat can make such a structure stable, which harmonic phonons can't show."]}, "run_times": {"this_property": ["Our DFT code, r²SCAN+U single point, 53 runs (spin-polarised): from 29 s (30 atoms, 144 k-points) to 4.2 min (60 atoms, 72 k-points) on 16 vCPUs, summing to 92 min.", "Our DFT code, PBEsol+U single point, 6 runs (30 atoms, 36 k-points, spin-polarised): 39 to 69 s each on 4 vCPUs (Intel Xeon), summing to 6.0 min.", "Our DFT code, PBEsol+U single point, 2 runs (30 atoms, spin-polarised): 10 s (144 k-points) and 18 s (192 k-points) on 16 vCPUs.", "Our DFT code, PBEsol+U search for the lowest filling of the orbitals (30 atoms, 9 k-points, spin-polarised, light settings): 41 s on 4 vCPUs (Intel Xeon).", "Our DFT code, PBEsol+U relaxation (30 atoms, 50 k-points, spin-polarised, 7 steps): 12 s on 16 vCPUs (AMD EPYC).", "Our DFT code, PBEsol+U single point with band energies, 3 runs (30 atoms, 144 k-points, spin-polarised): from 14 s (bands at 16 k-points) to 41 s (bands at 58 k-points) on 16 vCPUs (Intel Xeon), summing to 85 s.", "Our DFT code, PBEsol+U DFPT permittivity and Born charges with their ground state (30 atoms, 144 k-points, further k-points of its own for the field's response, spin-polarised): 4.3 min on 16 vCPUs (Intel Xeon).", "phonopy, phonon spectrum and thermal properties from given force constants (15 atoms): 11 s on 4 vCPUs (Intel Xeon).", "phonopy, phonon density of states from given force constants (15 atoms): 5 s on 4 vCPUs (Intel Xeon).", "Together these used 27 vCPU-hours."]}}